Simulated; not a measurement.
{"material": "amorphous Ga₀.₈Al₀.₂O₁.₅ on GaN", "family": "amorphous insulators on GaN and silicon carbide", "design": {"channel": "GaN", "host": "Ga", "guest": "Al", "share": 0.2, "nitrogen": 0}, "what": "one periodic stack of amorphous Ga₀.₈Al₀.₂O₁.₅ and GaN(0001), with two interfaces", "formula": "Al10Ga160H18N120O84", "method": "Quenched from the melt with the learned potential PET-MAD, and partly relaxed in r²SCAN with the channel's inner planes held. The barriers use this stack's line-up, HSE06 edges for the channel, and dielectric-dependent PBE0 edges for the vibrating glass. The channel is two mirrored halves, whose backs are capped with hydrogen and face each other across a gap.", "check_against_measurements": {"summary": "Barriers for holes were compared with 18 photoemission values from three groups, mostly of simple oxides on GaN. A change of insulator within one group's values was 0.63 eV off, against 1.03 eV for predicting no change, but among the metal oxides alone it was hardly better than predicting no change. Barriers for electrons failed the same check (1.6 eV off, no better than no change), and oxynitrides, the interface's own dipole and the other properties are unchecked.", "properties": {"barrier for holes": {"bar": "missed, with an error in a change of 0.63 eV, where 0.5 was allowed and predicting no change gives 1.03", "least_change_taken_as_resolved": "0.65 eV"}}, "failed": {"barrier for electrons": "an error in a change of 1.63 eV, against a bar of 0.50 and 1.60 for predicting no change"}}, "known_limit": "Against 12 measured cases on GaN and SiC, ten of this method's conduction edges were within about 0.8 eV, as often high as low. MgO's was about 3 eV too low, and that of an oxide of Al and Ti 1.5 eV too high. So a change in the barrier for electrons between insulators was no better than predicting none.", "caveats": ["By our own rule, a cell is partly crystallised if its cations' strongest Bragg peak is over half a perfect crystal's. Glassy ones have 0.15 to 0.4 of it, and some lie between.", "The hybrid's gaps of these glasses can miss those of real films by about 2 eV either way. Silica's is 9.9 eV against a measured 8.9 (Afanas'ev and Stesmans, 2000), and MgO's barriers on GaN are 2.3 eV for holes and 0.1 for electrons, against a measured 1.2 and 2.8 (Supardan and colleagues, 2019)."], "against_photoemission": "This very pair wasn't compared. In the check's Ga₂O₃ on GaN, the insulator's conduction edge over the channel's valence edge is 0.38 eV below one group's measured value, and the barrier for holes is within 0.1 eV of one group's measured value. This design may miss by another amount.", "quench_ps": 13.8, "partly_crystallised": false, "strongest_bragg_peak_of_the_cations": 0.397, "barriers_ev": {"electrons": 0.644, "holes": 1.215}, "r2scan_gap_at_one_k_point_ev": 2.214, "largest_force_left_ev_angstrom": 0.121, "structure_from_learned_potential": {"lattice_angstrom": [[9.567, 5.524, 0.0], [-9.567, 5.524, 0.0], [0.0, 0.0, 46.263]], "sites_fractional": [["Ga", 0.0041, 0.5037, 0.6098], ["Ga", 0.1649, 0.8324, 0.6085], ["Ga", 0.0024, 0.9992, 0.6057], ["Ga", 0.1674, 0.3308, 0.605], ["Ga", 0.3394, 0.6708, 0.6048], ["Ga", 0.3328, 0.164, 0.6057], ["Ga", 0.4994, 0.4942, 0.6038], ["Ga", 0.6676, 0.8324, 0.6053], ["Ga", 0.4998, 0.9997, 0.606], ["Ga", 0.6684, 0.3321, 0.6073], ["Ga", 0.8333, 0.6645, 0.6063], ["Ga", 0.8298, 0.1624, 0.608], ["N", 0.1685, 0.6677, 0.5937], ["N", 0.3312, 0.9958, 0.5927], ["N", 0.1676, 0.1646, 0.5914], ["N", 0.3338, 0.4999, 0.5915], ["N", 0.5044, 0.8377, 0.5915], ["N", 0.5023, 0.3285, 0.5919], ["N", 0.6667, 0.664, 0.5921], ["N", 0.8357, 0.0005, 0.5925], ["N", 0.6666, 0.1668, 0.5929], ["N", 0.8352, 0.4978, 0.5937], ["N", 0.9996, 0.8304, 0.5927], ["N", 0.9977, 0.3331, 0.5946], ["Ga", 0.1662, 0.6668, 0.5511], ["Ga", 0.3326, 0.9989, 0.5506], ["Ga", 0.1668, 0.1662, 0.5499], ["Ga", 0.3332, 0.5, 0.5498], ["Ga", 0.5008, 0.8343, 0.5499], ["Ga", 0.5006, 0.3321, 0.55], ["Ga", 0.6672, 0.6667, 0.5501], ["Ga", 0.8339, 0.0006, 0.5505], ["Ga", 0.6668, 0.1668, 0.5507], ["Ga", 0.8337, 0.4994, 0.5511], ["Ga", 0.0004, 0.833, 0.5506], ["Ga", 0.9991, 0.3336, 0.5514], ["N", 0.0, 0.5, 0.5365], ["N", 0.1667, 0.8333, 0.5365], ["N", 0.0, 0.0, 0.5365], ["N", 0.1667, 0.3333, 0.5365], ["N", 0.3333, 0.6667, 0.5365], ["N", 0.3333, 0.1667, 0.5365], ["N", 0.5, 0.5, 0.5365], ["N", 0.6667, 0.8333, 0.5365], ["N", 0.5, 0.0, 0.5365], ["N", 0.6667, 0.3333, 0.5365], ["N", 0.8333, 0.6667, 0.5365], ["N", 0.8333, 0.1667, 0.5365], ["Ga", 0.0, 0.5, 0.4942], ["Ga", 0.1667, 0.8333, 0.4942], ["Ga", 0.0, 0.0, 0.4942], ["Ga", 0.1667, 0.3333, 0.4942], ["Ga", 0.3333, 0.6667, 0.4942], ["Ga", 0.3333, 0.1667, 0.4942], ["Ga", 0.5, 0.5, 0.4942], ["Ga", 0.6667, 0.8333, 0.4942], ["Ga", 0.5, 0.0, 0.4942], ["Ga", 0.6667, 0.3333, 0.4942], ["Ga", 0.8333, 0.6667, 0.4942], ["Ga", 0.8333, 0.1667, 0.4942], ["N", 0.1667, 0.6667, 0.4804], ["N", 0.3333, 1.0, 0.4804], ["N", 0.1667, 0.1667, 0.4804], ["N", 0.3333, 0.5, 0.4804], ["N", 0.5, 0.8333, 0.4804], ["N", 0.5, 0.3333, 0.4804], ["N", 0.6667, 0.6667, 0.4804], ["N", 0.8333, 1.0, 0.4804], ["N", 0.6667, 0.1667, 0.4804], ["N", 0.8333, 0.5, 0.4804], ["N", 0.0, 0.8333, 0.4804], ["N", 1.0, 0.3333, 0.4804], ["Ga", 0.1667, 0.6667, 0.4381], ["Ga", 0.3333, 1.0, 0.4381], ["Ga", 0.1667, 0.1667, 0.4381], ["Ga", 0.3333, 0.5, 0.4381], ["Ga", 0.5, 0.8333, 0.4381], ["Ga", 0.5, 0.3333, 0.4381], ["Ga", 0.6667, 0.6667, 0.4381], ["Ga", 0.8333, 1.0, 0.4381], ["Ga", 0.6667, 0.1667, 0.4381], ["Ga", 0.8333, 0.5, 0.4381], ["Ga", 0.0, 0.8333, 0.4381], ["Ga", 1.0, 0.3333, 0.4381], ["N", 0.0, 0.5, 0.4242], ["N", 0.1667, 0.8333, 0.4242], ["N", 0.0, 0.0, 0.4242], ["N", 0.1667, 0.3333, 0.4242], ["N", 0.3333, 0.6667, 0.4242], ["N", 0.3333, 0.1667, 0.4242], ["N", 0.5, 0.5, 0.4242], ["N", 0.6667, 0.8333, 0.4242], ["N", 0.5, 0.0, 0.4242], ["N", 0.6667, 0.3333, 0.4242], ["N", 0.8333, 0.6667, 0.4242], ["N", 0.8333, 0.1667, 0.4242], ["Ga", 0.0, 0.5, 0.3819], ["Ga", 0.1667, 0.8333, 0.3819], ["Ga", 0.0, 0.0, 0.3819], ["Ga", 0.1667, 0.3333, 0.3819], ["Ga", 0.3333, 0.6667, 0.3819], ["Ga", 0.3333, 0.1667, 0.3819], ["Ga", 0.5, 0.5, 0.3819], ["Ga", 0.6667, 0.8333, 0.3819], ["Ga", 0.5, 0.0, 0.3819], ["Ga", 0.6667, 0.3333, 0.3819], ["Ga", 0.8333, 0.6667, 0.3819], ["Ga", 0.8333, 0.1667, 0.3819], ["N", 0.1667, 0.6667, 0.3681], ["N", 0.3333, 1.0, 0.3681], ["N", 0.1667, 0.1667, 0.3681], ["N", 0.3333, 0.5, 0.3681], ["N", 0.5, 0.8333, 0.3681], ["N", 0.5, 0.3333, 0.3681], ["N", 0.6667, 0.6667, 0.3681], ["N", 0.8333, 1.0, 0.3681], ["N", 0.6667, 0.1667, 0.3681], ["N", 0.8333, 0.5, 0.3681], ["N", 0.0, 0.8333, 0.3681], ["N", 1.0, 0.3333, 0.3681], ["H", 0.3333, 1.0, 0.346], ["H", 0.1667, 0.1667, 0.346], ["H", 0.3333, 0.5, 0.346], ["H", 0.5, 0.8333, 0.346], ["H", 0.6667, 0.6667, 0.346], ["H", 0.6667, 0.1667, 0.346], ["H", 0.8333, 0.5, 0.346], ["H", 0.0, 0.8333, 0.346], ["H", 1.0, 0.3333, 0.346], ["Ga", 0.0081, 0.5037, 0.9994], ["Ga", 0.1675, 0.8336, 0.0017], ["Ga", 0.0039, 0.996, 0.001], ["Ga", 0.1633, 0.3292, 0.9981], ["Ga", 0.3365, 0.6667, 0.9999], ["Ga", 0.3327, 0.1637, 0.0012], ["Ga", 0.4966, 0.4964, 0.0007], ["Ga", 0.6691, 0.8288, 0.9979], ["Ga", 0.4996, 0.9972, 0.003], ["Ga", 0.6678, 0.332, 0.0003], ["Ga", 0.8354, 0.6666, 0.9993], ["Ga", 0.8346, 0.1627, 0.0027], ["N", 0.1721, 0.6698, 0.0144], ["N", 0.333, 0.9984, 0.0154], ["N", 0.1674, 0.1663, 0.0138], ["N", 0.3304, 0.4965, 0.0135], ["N", 0.5058, 0.8321, 0.0138], ["N", 0.5015, 0.3323, 0.0139], ["N", 0.6656, 0.6624, 0.0132], ["N", 0.8344, 0.9945, 0.0141], ["N", 0.6681, 0.1669, 0.0146], ["N", 0.8364, 0.4989, 0.0125], ["N", 0.0005, 0.8291, 0.015], ["N", 0.9994, 0.3328, 0.0139], ["Ga", 0.1676, 0.6672, 0.0563], ["Ga", 0.3329, 0.9998, 0.0569], ["Ga", 0.1666, 0.1671, 0.0559], ["Ga", 0.3325, 0.4992, 0.0557], ["Ga", 0.5013, 0.8325, 0.056], ["Ga", 0.5004, 0.3334, 0.0562], ["Ga", 0.6669, 0.6666, 0.0556], ["Ga", 0.833, 0.9983, 0.0561], ["Ga", 0.6671, 0.1673, 0.0567], ["Ga", 0.8343, 0.5002, 0.0554], ["Ga", 0.9999, 0.8327, 0.0566], ["Ga", 0.0007, 0.3339, 0.056], ["N", 0.0, 0.5, 0.07], ["N", 0.1667, 0.8333, 0.07], ["N", 0.0, 0.0, 0.07], ["N", 0.1667, 0.3333, 0.07], ["N", 0.3333, 0.6667, 0.07], ["N", 0.3333, 0.1667, 0.07], ["N", 0.5, 0.5, 0.07], ["N", 0.6667, 0.8333, 0.07], ["N", 0.5, 0.0, 0.07], ["N", 0.6667, 0.3333, 0.07], ["N", 0.8333, 0.6667, 0.07], ["N", 0.8333, 0.1667, 0.07], ["Ga", 0.0, 0.5, 0.1123], ["Ga", 0.1667, 0.8333, 0.1123], ["Ga", 0.0, 0.0, 0.1123], ["Ga", 0.1667, 0.3333, 0.1123], ["Ga", 0.3333, 0.6667, 0.1123], ["Ga", 0.3333, 0.1667, 0.1123], ["Ga", 0.5, 0.5, 0.1123], ["Ga", 0.6667, 0.8333, 0.1123], ["Ga", 0.5, 0.0, 0.1123], ["Ga", 0.6667, 0.3333, 0.1123], ["Ga", 0.8333, 0.6667, 0.1123], ["Ga", 0.8333, 0.1667, 0.1123], ["N", 0.1667, 0.6667, 0.1261], ["N", 0.3333, 1.0, 0.1261], ["N", 0.1667, 0.1667, 0.1261], ["N", 0.3333, 0.5, 0.1261], ["N", 0.5, 0.8333, 0.1261], ["N", 0.5, 0.3333, 0.1261], ["N", 0.6667, 0.6667, 0.1261], ["N", 0.8333, 1.0, 0.1261], ["N", 0.6667, 0.1667, 0.1261], ["N", 0.8333, 0.5, 0.1261], ["N", 0.0, 0.8333, 0.1261], ["N", 1.0, 0.3333, 0.1261], ["Ga", 0.1667, 0.6667, 0.1684], ["Ga", 0.3333, 1.0, 0.1684], ["Ga", 0.1667, 0.1667, 0.1684], ["Ga", 0.3333, 0.5, 0.1684], ["Ga", 0.5, 0.8333, 0.1684], ["Ga", 0.5, 0.3333, 0.1684], ["Ga", 0.6667, 0.6667, 0.1684], ["Ga", 0.8333, 1.0, 0.1684], ["Ga", 0.6667, 0.1667, 0.1684], ["Ga", 0.8333, 0.5, 0.1684], ["Ga", 0.0, 0.8333, 0.1684], ["Ga", 1.0, 0.3333, 0.1684], ["N", 0.0, 0.5, 0.1823], ["N", 0.1667, 0.8333, 0.1823], ["N", 0.0, 0.0, 0.1823], ["N", 0.1667, 0.3333, 0.1823], ["N", 0.3333, 0.6667, 0.1823], ["N", 0.3333, 0.1667, 0.1823], ["N", 0.5, 0.5, 0.1823], ["N", 0.6667, 0.8333, 0.1823], ["N", 0.5, 0.0, 0.1823], ["N", 0.6667, 0.3333, 0.1823], ["N", 0.8333, 0.6667, 0.1823], ["N", 0.8333, 0.1667, 0.1823], ["Ga", 0.0, 0.5, 0.2246], ["Ga", 0.1667, 0.8333, 0.2246], ["Ga", 0.0, 0.0, 0.2246], ["Ga", 0.1667, 0.3333, 0.2246], ["Ga", 0.3333, 0.6667, 0.2246], ["Ga", 0.3333, 0.1667, 0.2246], ["Ga", 0.5, 0.5, 0.2246], ["Ga", 0.6667, 0.8333, 0.2246], ["Ga", 0.5, 0.0, 0.2246], ["Ga", 0.6667, 0.3333, 0.2246], ["Ga", 0.8333, 0.6667, 0.2246], ["Ga", 0.8333, 0.1667, 0.2246], ["N", 0.1667, 0.6667, 0.2384], ["N", 0.3333, 1.0, 0.2384], ["N", 0.1667, 0.1667, 0.2384], ["N", 0.3333, 0.5, 0.2384], ["N", 0.5, 0.8333, 0.2384], ["N", 0.5, 0.3333, 0.2384], ["N", 0.6667, 0.6667, 0.2384], ["N", 0.8333, 1.0, 0.2384], ["N", 0.6667, 0.1667, 0.2384], ["N", 0.8333, 0.5, 0.2384], ["N", 0.0, 0.8333, 0.2384], ["N", 1.0, 0.3333, 0.2384], ["H", 0.3333, 1.0, 0.2604], ["H", 0.1667, 0.1667, 0.2604], ["H", 0.3333, 0.5, 0.2604], ["H", 0.5, 0.8333, 0.2604], ["H", 0.6667, 0.6667, 0.2604], ["H", 0.6667, 0.1667, 0.2604], ["H", 0.8333, 0.5, 0.2604], ["H", 0.0, 0.8333, 0.2604], ["H", 1.0, 0.3333, 0.2604], ["O", 0.9412, 0.0976, 0.7942], ["O", 0.3573, 0.6813, 0.9605], ["O", 0.6384, 0.2687, 0.8316], ["O", 0.8496, 0.1588, 0.8576], ["O", 0.4908, 0.0, 0.6467], ["O", 0.8493, 0.1326, 0.7408], ["O", 0.9172, 0.3525, 0.9181], ["Al", 0.0022, 0.8391, 0.6711], ["Ga", 0.672, 0.9944, 0.7286], ["O", 0.4484, 0.5685, 0.7967], ["Ga", 0.4887, 0.3205, 0.9439], ["O", 0.6454, 0.4705, 0.7919], ["Al", 0.3079, 0.1438, 0.8979], ["O", 0.4928, 0.9729, 0.7422], ["O", 0.6869, 0.6538, 0.7503], ["O", 0.7838, 0.1237, 0.6469], ["Al", 0.7068, 0.3825, 0.7672], ["O", 0.3678, 0.6851, 0.7559], ["O", 0.503, 0.0118, 0.8578], ["Ga", 0.4526, 0.1242, 0.8381], ["Ga", 0.1957, 0.0246, 0.728], ["Al", 0.7663, 0.9533, 0.7922], ["Ga", 0.3518, 0.5056, 0.6593], ["Ga", 0.7975, 0.6552, 0.7851], ["O", 0.155, 0.0032, 0.6894], ["Ga", 0.5949, 0.5091, 0.724], ["O", 0.6386, 0.2044, 0.7677], ["Ga", 0.5402, 0.173, 0.728], ["O", 0.5831, 0.4899, 0.8496], ["O", 0.3943, 0.2702, 0.8114], ["O", 0.2345, 0.5117, 0.6874], ["O", 0.0035, 0.5389, 0.6492], ["O", 0.8333, 0.6639, 0.6466], ["O", 0.3346, 0.1578, 0.6455], ["Ga", 0.5314, 0.6731, 0.7601], ["Ga", 0.1997, 0.6833, 0.9339], ["Al", 0.3388, 0.9939, 0.9445], ["Ga", 0.9154, 0.2524, 0.7081], ["Al", 0.0734, 0.4036, 0.9388], ["O", 0.1972, 0.8645, 0.7376], ["O", 0.1419, 0.321, 0.9592], ["O", 0.8491, 0.6856, 0.96], ["Ga", 0.3165, 0.7905, 0.7295], ["O", 0.3342, 0.8578, 0.9188], ["O", 0.6528, 0.8767, 0.7619], ["Ga", 0.272, 0.416, 0.7156], ["Ga", 0.983, 0.9763, 0.8921], ["O", 0.2218, 0.5295, 0.9178], ["Ga", 0.3304, 0.1312, 0.7847], ["O", 0.4841, 0.4797, 0.9599], ["O", 0.0312, 0.6811, 0.9193], ["O", 0.1941, 0.3318, 0.6438], ["O", 0.3632, 0.1505, 0.746], ["Ga", 0.6858, 0.6824, 0.6692], ["Ga", 0.9797, 0.5206, 0.7996], ["Al", 0.4955, 0.7971, 0.6721], ["O", 0.0013, 0.9672, 0.8549], ["O", 0.9737, 0.1464, 0.6857], ["O", 0.9932, 0.9719, 0.9617], ["O", 0.6626, 0.085, 0.9113], ["Ga", 0.5569, 0.4915, 0.8895], ["O", 0.492, 0.0122, 0.9635], ["O", 0.872, 0.8207, 0.9152], ["O", 0.6528, 0.9226, 0.6922], ["Ga", 0.0197, 0.6876, 0.7355], ["O", 0.4037, 0.0283, 0.8024], ["Ga", 0.5424, 0.0251, 0.7816], ["O", 0.9205, 0.0869, 0.9112], ["O", 0.8869, 0.502, 0.764], ["O", 0.8199, 0.8282, 0.7992], ["Ga", 0.327, 0.9841, 0.6683], ["O", 0.8462, 0.837, 0.6854], ["Ga", 0.8233, 0.9847, 0.6689], ["O", 0.6481, 0.3094, 0.9588], ["O", 0.1382, 0.6206, 0.725], ["Ga", 0.851, 0.9947, 0.9457], ["Ga", 0.6472, 0.1512, 0.6663], ["Ga", 0.4803, 0.9879, 0.8953], ["O", 0.0947, 0.3262, 0.7289], ["O", 0.5494, 0.6318, 0.9121], ["O", 0.8043, 0.1272, 0.9631], ["O", 0.6687, 0.3258, 0.6495], ["O", 0.061, 0.5291, 0.9612], ["O", 0.6674, 0.0226, 0.8082], ["Ga", 0.0029, 0.9324, 0.7825], ["Ga", 0.3917, 0.567, 0.9363], ["O", 0.1507, 0.3484, 0.7842], ["Ga", 0.8445, 0.1914, 0.8949], ["O", 0.0083, 0.0016, 0.6456], ["O", 0.6696, 0.8266, 0.645], ["O", 0.7058, 0.5251, 0.9152], ["O", 0.3148, 0.3082, 0.6897], ["Ga", 0.0378, 0.2723, 0.8179], ["O", 0.8209, 0.4329, 0.8733], ["O", 0.4348, 0.1143, 0.9148], ["O", 0.6951, 0.8208, 0.9573], ["O", 0.4103, 0.3303, 0.9076], ["O", 0.8781, 0.5935, 0.8185], ["O", 0.1645, 0.6049, 0.8031], ["O", 0.9671, 0.7624, 0.7663], ["O", 0.6932, 0.1655, 0.7054], ["O", 0.3137, 0.1269, 0.8606], ["Ga", 0.6594, 0.1498, 0.9475], ["O", 0.1566, 0.2717, 0.8438], ["O", 0.1741, 0.8577, 0.9609], ["O", 0.1581, 0.8527, 0.6486], ["O", 0.9678, 0.6818, 0.6951], ["O", 0.3471, 0.1559, 0.9615], ["O", 0.3679, 0.8374, 0.6903], ["O", 0.4647, 0.1531, 0.6897], ["Al", 0.4968, 0.4498, 0.812], ["Ga", 0.4758, 0.3141, 0.6677], ["Ga", 0.0922, 0.5525, 0.687], ["Ga", 0.8351, 0.5107, 0.6718], ["Al", 0.0111, 0.827, 0.9397], ["Ga", 0.158, 0.1097, 0.8393], ["O", 0.4282, 0.4891, 0.7378], ["O", 0.4905, 0.4688, 0.6435], ["Ga", 0.7471, 0.186, 0.8315], ["Ga", 0.145, 0.1691, 0.6681], ["O", 0.5114, 0.6458, 0.6848], ["O", 0.1483, 0.0092, 0.9123], ["Ga", 0.8767, 0.5151, 0.9076], ["O", 0.6555, 0.504, 0.6865], ["O", 0.9097, 0.3335, 0.8129], ["O", 0.6266, 0.3692, 0.7339], ["O", 0.0715, 0.0527, 0.7502], ["Al", 0.7195, 0.6862, 0.9339], ["Ga", 0.0287, 0.1963, 0.7583], ["O", 0.3757, 0.6764, 0.6434], ["Ga", 0.2654, 0.5434, 0.7844], ["O", 0.9104, 0.4092, 0.6956], ["O", 0.1603, 0.0282, 0.8039], ["Ga", 0.7416, 0.4614, 0.8421]]}, "structure_after_r2scan": {"lattice_angstrom": [[9.567, 5.524, 0.0], [-9.567, 5.524, 0.0], [0.0, 0.0, 46.263]], "sites_fractional": [["Ga", 0.0021, 0.5051, 0.6097], ["Ga", 0.1629, 0.8336, 0.6084], ["Ga", 0.0004, 0.0004, 0.6056], ["Ga", 0.1653, 0.3316, 0.605], ["Ga", 0.3378, 0.6716, 0.6047], ["Ga", 0.331, 0.1652, 0.6057], ["Ga", 0.4973, 0.4951, 0.6039], ["Ga", 0.6656, 0.8332, 0.6053], ["Ga", 0.4976, 0.0005, 0.6059], ["Ga", 0.6668, 0.3333, 0.6072], ["Ga", 0.8314, 0.6658, 0.6062], ["Ga", 0.8274, 0.1629, 0.608], ["N", 0.1671, 0.6689, 0.5938], ["N", 0.3295, 0.997, 0.5927], ["N", 0.1659, 0.1656, 0.5915], ["N", 0.3321, 0.5006, 0.5915], ["N", 0.5028, 0.8386, 0.5915], ["N", 0.5007, 0.3297, 0.592], ["N", 0.6646, 0.6648, 0.5922], ["N", 0.8336, 0.0011, 0.5925], ["N", 0.6646, 0.1675, 0.5929], ["N", 0.8334, 0.4992, 0.5936], ["N", 0.9978, 0.8317, 0.5927], ["N", 0.9957, 0.3339, 0.5947], ["Ga", 0.1661, 0.667, 0.5512], ["Ga", 0.3325, 0.9989, 0.5507], ["Ga", 0.1667, 0.1663, 0.55], ["Ga", 0.3331, 0.5001, 0.5499], ["Ga", 0.5007, 0.8344, 0.5499], ["Ga", 0.5005, 0.3322, 0.5501], ["Ga", 0.6671, 0.6667, 0.5502], ["Ga", 0.8338, 0.0007, 0.5505], ["Ga", 0.6666, 0.1669, 0.5507], ["Ga", 0.8336, 0.4995, 0.5511], ["Ga", 0.0003, 0.8331, 0.5506], ["Ga", 0.9989, 0.3337, 0.5515], ["N", 0.0, 0.5, 0.5365], ["N", 0.1667, 0.8333, 0.5365], ["N", 0.0, 0.0, 0.5365], ["N", 0.1667, 0.3333, 0.5365], ["N", 0.3333, 0.6667, 0.5365], ["N", 0.3333, 0.1667, 0.5365], ["N", 0.5, 0.5, 0.5365], ["N", 0.6667, 0.8333, 0.5365], ["N", 0.5, 0.0, 0.5365], ["N", 0.6667, 0.3333, 0.5365], ["N", 0.8333, 0.6667, 0.5365], ["N", 0.8333, 0.1667, 0.5365], ["Ga", 0.0, 0.5, 0.4942], ["Ga", 0.1667, 0.8333, 0.4942], ["Ga", 0.0, 0.0, 0.4942], ["Ga", 0.1667, 0.3333, 0.4942], ["Ga", 0.3333, 0.6667, 0.4942], ["Ga", 0.3333, 0.1667, 0.4942], ["Ga", 0.5, 0.5, 0.4942], ["Ga", 0.6667, 0.8333, 0.4942], ["Ga", 0.5, 0.0, 0.4942], ["Ga", 0.6667, 0.3333, 0.4942], ["Ga", 0.8333, 0.6667, 0.4942], ["Ga", 0.8333, 0.1667, 0.4942], ["N", 0.1667, 0.6667, 0.4804], ["N", 0.3333, 1.0, 0.4804], ["N", 0.1667, 0.1667, 0.4804], ["N", 0.3333, 0.5, 0.4804], ["N", 0.5, 0.8333, 0.4804], ["N", 0.5, 0.3333, 0.4804], ["N", 0.6667, 0.6667, 0.4804], ["N", 0.8333, 1.0, 0.4804], ["N", 0.6667, 0.1667, 0.4804], ["N", 0.8333, 0.5, 0.4804], ["N", 0.0, 0.8333, 0.4804], ["N", 1.0, 0.3333, 0.4804], ["Ga", 0.1667, 0.6667, 0.4381], ["Ga", 0.3333, 1.0, 0.4381], ["Ga", 0.1667, 0.1667, 0.4381], ["Ga", 0.3333, 0.5, 0.4381], ["Ga", 0.5, 0.8333, 0.4381], ["Ga", 0.5, 0.3333, 0.4381], ["Ga", 0.6667, 0.6667, 0.4381], ["Ga", 0.8333, 1.0, 0.4381], ["Ga", 0.6667, 0.1667, 0.4381], ["Ga", 0.8333, 0.5, 0.4381], ["Ga", 0.0, 0.8333, 0.4381], ["Ga", 1.0, 0.3333, 0.4381], ["N", 0.0, 0.5, 0.4242], ["N", 0.1667, 0.8333, 0.4242], ["N", 0.0, 0.0, 0.4242], ["N", 0.1667, 0.3333, 0.4242], ["N", 0.3333, 0.6667, 0.4242], ["N", 0.3333, 0.1667, 0.4242], ["N", 0.5, 0.5, 0.4242], ["N", 0.6667, 0.8333, 0.4242], ["N", 0.5, 0.0, 0.4242], ["N", 0.6667, 0.3333, 0.4242], ["N", 0.8333, 0.6667, 0.4242], ["N", 0.8333, 0.1667, 0.4242], ["Ga", 0.0, 0.5, 0.3819], ["Ga", 0.1667, 0.8333, 0.3819], ["Ga", 0.0, 0.0, 0.3819], ["Ga", 0.1667, 0.3333, 0.3819], ["Ga", 0.3333, 0.6667, 0.3819], ["Ga", 0.3333, 0.1667, 0.3819], ["Ga", 0.5, 0.5, 0.3819], ["Ga", 0.6667, 0.8333, 0.3819], ["Ga", 0.5, 0.0, 0.3819], ["Ga", 0.6667, 0.3333, 0.3819], ["Ga", 0.8333, 0.6667, 0.3819], ["Ga", 0.8333, 0.1667, 0.3819], ["N", 0.1667, 0.6667, 0.3681], ["N", 0.3333, 1.0, 0.3681], ["N", 0.1667, 0.1667, 0.3681], ["N", 0.3333, 0.5, 0.3681], ["N", 0.5, 0.8333, 0.3681], ["N", 0.5, 0.3333, 0.3681], ["N", 0.6667, 0.6667, 0.3681], ["N", 0.8333, 1.0, 0.3681], ["N", 0.6667, 0.1667, 0.3681], ["N", 0.8333, 0.5, 0.3681], ["N", 0.0, 0.8333, 0.3681], ["N", 1.0, 0.3333, 0.3681], ["H", 0.3333, 1.0, 0.346], ["H", 0.1667, 0.1667, 0.346], ["H", 0.3333, 0.5, 0.346], ["H", 0.5, 0.8333, 0.346], ["H", 0.6667, 0.6667, 0.346], ["H", 0.6667, 0.1667, 0.346], ["H", 0.8333, 0.5, 0.346], ["H", 0.0, 0.8333, 0.346], ["H", 1.0, 0.3333, 0.346], ["Ga", 0.0085, 0.5054, 0.9992], ["Ga", 0.1673, 0.8355, 0.0013], ["Ga", 0.0038, 0.9979, 0.0006], ["Ga", 0.1628, 0.3306, 0.9978], ["Ga", 0.3366, 0.6687, 0.9997], ["Ga", 0.3329, 0.1655, 0.0008], ["Ga", 0.4961, 0.4982, 0.0006], ["Ga", 0.6694, 0.8307, 0.9978], ["Ga", 0.4991, 0.9986, 0.0025], ["Ga", 0.6678, 0.3338, 0.0001], ["Ga", 0.8355, 0.6685, 0.999], ["Ga", 0.834, 0.1641, 0.0025], ["N", 0.1723, 0.6718, 0.0141], ["N", 0.333, 0.0001, 0.0151], ["N", 0.1677, 0.1678, 0.0136], ["N", 0.3299, 0.4981, 0.0134], ["N", 0.506, 0.8341, 0.0136], ["N", 0.5014, 0.334, 0.0137], ["N", 0.6658, 0.6641, 0.013], ["N", 0.8346, 0.9962, 0.0139], ["N", 0.6674, 0.1682, 0.0144], ["N", 0.8367, 0.5008, 0.0122], ["N", 0.0006, 0.8311, 0.0148], ["N", 0.9992, 0.3341, 0.0138], ["Ga", 0.1677, 0.6674, 0.0561], ["Ga", 0.3328, 0.9998, 0.0568], ["Ga", 0.1666, 0.1673, 0.0558], ["Ga", 0.3323, 0.4993, 0.0556], ["Ga", 0.5013, 0.8327, 0.0558], ["Ga", 0.5003, 0.3335, 0.0561], ["Ga", 0.6668, 0.6667, 0.0555], ["Ga", 0.833, 0.9984, 0.056], ["Ga", 0.667, 0.1674, 0.0565], ["Ga", 0.8343, 0.5004, 0.0553], ["Ga", 1.0, 0.8328, 0.0564], ["Ga", 0.0007, 0.334, 0.0558], ["N", 0.0, 0.5, 0.07], ["N", 0.1667, 0.8333, 0.07], ["N", 0.0, 0.0, 0.07], ["N", 0.1667, 0.3333, 0.07], ["N", 0.3333, 0.6667, 0.07], ["N", 0.3333, 0.1667, 0.07], ["N", 0.5, 0.5, 0.07], ["N", 0.6667, 0.8333, 0.07], ["N", 0.5, 0.0, 0.07], ["N", 0.6667, 0.3333, 0.07], ["N", 0.8333, 0.6667, 0.07], ["N", 0.8333, 0.1667, 0.07], ["Ga", 0.0, 0.5, 0.1123], ["Ga", 0.1667, 0.8333, 0.1123], ["Ga", 0.0, 0.0, 0.1123], ["Ga", 0.1667, 0.3333, 0.1123], ["Ga", 0.3333, 0.6667, 0.1123], ["Ga", 0.3333, 0.1667, 0.1123], ["Ga", 0.5, 0.5, 0.1123], ["Ga", 0.6667, 0.8333, 0.1123], ["Ga", 0.5, 0.0, 0.1123], ["Ga", 0.6667, 0.3333, 0.1123], ["Ga", 0.8333, 0.6667, 0.1123], ["Ga", 0.8333, 0.1667, 0.1123], ["N", 0.1667, 0.6667, 0.1261], ["N", 0.3333, 1.0, 0.1261], ["N", 0.1667, 0.1667, 0.1261], ["N", 0.3333, 0.5, 0.1261], ["N", 0.5, 0.8333, 0.1261], ["N", 0.5, 0.3333, 0.1261], ["N", 0.6667, 0.6667, 0.1261], ["N", 0.8333, 1.0, 0.1261], ["N", 0.6667, 0.1667, 0.1261], ["N", 0.8333, 0.5, 0.1261], ["N", 0.0, 0.8333, 0.1261], ["N", 1.0, 0.3333, 0.1261], ["Ga", 0.1667, 0.6667, 0.1684], ["Ga", 0.3333, 1.0, 0.1684], ["Ga", 0.1667, 0.1667, 0.1684], ["Ga", 0.3333, 0.5, 0.1684], ["Ga", 0.5, 0.8333, 0.1684], ["Ga", 0.5, 0.3333, 0.1684], ["Ga", 0.6667, 0.6667, 0.1684], ["Ga", 0.8333, 1.0, 0.1684], ["Ga", 0.6667, 0.1667, 0.1684], ["Ga", 0.8333, 0.5, 0.1684], ["Ga", 0.0, 0.8333, 0.1684], ["Ga", 1.0, 0.3333, 0.1684], ["N", 0.0, 0.5, 0.1823], ["N", 0.1667, 0.8333, 0.1823], ["N", 0.0, 0.0, 0.1823], ["N", 0.1667, 0.3333, 0.1823], ["N", 0.3333, 0.6667, 0.1823], ["N", 0.3333, 0.1667, 0.1823], ["N", 0.5, 0.5, 0.1823], ["N", 0.6667, 0.8333, 0.1823], ["N", 0.5, 0.0, 0.1823], ["N", 0.6667, 0.3333, 0.1823], ["N", 0.8333, 0.6667, 0.1823], ["N", 0.8333, 0.1667, 0.1823], ["Ga", 0.0, 0.5, 0.2246], ["Ga", 0.1667, 0.8333, 0.2246], ["Ga", 0.0, 0.0, 0.2246], ["Ga", 0.1667, 0.3333, 0.2246], ["Ga", 0.3333, 0.6667, 0.2246], ["Ga", 0.3333, 0.1667, 0.2246], ["Ga", 0.5, 0.5, 0.2246], ["Ga", 0.6667, 0.8333, 0.2246], ["Ga", 0.5, 0.0, 0.2246], ["Ga", 0.6667, 0.3333, 0.2246], ["Ga", 0.8333, 0.6667, 0.2246], ["Ga", 0.8333, 0.1667, 0.2246], ["N", 0.1667, 0.6667, 0.2384], ["N", 0.3333, 1.0, 0.2384], ["N", 0.1667, 0.1667, 0.2384], ["N", 0.3333, 0.5, 0.2384], ["N", 0.5, 0.8333, 0.2384], ["N", 0.5, 0.3333, 0.2384], ["N", 0.6667, 0.6667, 0.2384], ["N", 0.8333, 1.0, 0.2384], ["N", 0.6667, 0.1667, 0.2384], ["N", 0.8333, 0.5, 0.2384], ["N", 0.0, 0.8333, 0.2384], ["N", 1.0, 0.3333, 0.2384], ["H", 0.3333, 1.0, 0.2604], ["H", 0.1667, 0.1667, 0.2604], ["H", 0.3333, 0.5, 0.2604], ["H", 0.5, 0.8333, 0.2604], ["H", 0.6667, 0.6667, 0.2604], ["H", 0.6667, 0.1667, 0.2604], ["H", 0.8333, 0.5, 0.2604], ["H", 0.0, 0.8333, 0.2604], ["H", 1.0, 0.3333, 0.2604], ["O", 0.9373, 0.1025, 0.794], ["O", 0.3568, 0.6842, 0.9603], ["O", 0.6357, 0.2736, 0.8316], ["O", 0.8472, 0.1631, 0.8571], ["O", 0.4875, 0.0026, 0.6466], ["O", 0.8459, 0.1365, 0.7409], ["O", 0.9166, 0.3555, 0.9178], ["Al", 0.9992, 0.8424, 0.671], ["Ga", 0.6688, 0.9987, 0.7285], ["O", 0.446, 0.5729, 0.7966], ["Ga", 0.489, 0.3237, 0.9436], ["O", 0.642, 0.4752, 0.7915], ["Al", 0.3063, 0.1475, 0.8976], ["O", 0.4892, 0.977, 0.742], ["O", 0.6842, 0.6584, 0.7499], ["O", 0.7795, 0.1244, 0.6468], ["Al", 0.7034, 0.3865, 0.767], ["O", 0.3648, 0.6889, 0.7556], ["O", 0.5013, 0.0174, 0.8574], ["Ga", 0.4496, 0.1287, 0.8376], ["Ga", 0.1926, 0.0294, 0.7279], ["Al", 0.7624, 0.9581, 0.792], ["Ga", 0.3486, 0.5078, 0.6597], ["Ga", 0.7943, 0.6604, 0.7848], ["O", 0.1518, 0.0062, 0.6893], ["Ga", 0.5915, 0.5127, 0.724], ["O", 0.6353, 0.2084, 0.7676], ["Ga", 0.5376, 0.1771, 0.7279], ["O", 0.5815, 0.4944, 0.8493], ["O", 0.3911, 0.2743, 0.811], ["O", 0.2299, 0.5144, 0.6874], ["O", 0.0001, 0.5414, 0.649], ["O", 0.8304, 0.6671, 0.6465], ["O", 0.332, 0.1608, 0.6455], ["Ga", 0.5283, 0.6769, 0.76], ["Ga", 0.199, 0.6863, 0.9336], ["Al", 0.3375, 0.9966, 0.9441], ["Ga", 0.9119, 0.2561, 0.7081], ["Al", 0.0723, 0.4055, 0.9385], ["O", 0.1945, 0.8696, 0.7374], ["O", 0.139, 0.3213, 0.959], ["O", 0.8491, 0.6886, 0.9597], ["Ga", 0.313, 0.7944, 0.7294], ["O", 0.3325, 0.8606, 0.9183], ["O", 0.6493, 0.8804, 0.7617], ["Ga", 0.2685, 0.4198, 0.7156], ["Ga", 0.9814, 0.9794, 0.8918], ["O", 0.221, 0.5319, 0.9177], ["Ga", 0.3264, 0.1354, 0.7844], ["O", 0.4821, 0.4814, 0.9598], ["O", 0.0309, 0.6847, 0.919], ["O", 0.1915, 0.3337, 0.6438], ["O", 0.3604, 0.1548, 0.7457], ["Ga", 0.683, 0.6848, 0.6694], ["Ga", 0.9767, 0.5261, 0.7994], ["Al", 0.4924, 0.7989, 0.6722], ["O", 0.998, 0.97, 0.8546], ["O", 0.9703, 0.1503, 0.6855], ["O", 0.9924, 0.9754, 0.9613], ["O", 0.6603, 0.0891, 0.9107], ["Ga", 0.5568, 0.4959, 0.8892], ["O", 0.4903, 0.0143, 0.963], ["O", 0.8713, 0.8236, 0.9148], ["O", 0.649, 0.9249, 0.6923], ["Ga", 0.0171, 0.6926, 0.7354], ["O", 0.3998, 0.0328, 0.8021], ["Ga", 0.5384, 0.0289, 0.7813], ["O", 0.9174, 0.0893, 0.9108], ["O", 0.8832, 0.5063, 0.7638], ["O", 0.8157, 0.833, 0.7989], ["Ga", 0.3235, 0.9864, 0.6683], ["O", 0.8432, 0.8394, 0.6855], ["Ga", 0.8198, 0.9869, 0.6692], ["O", 0.647, 0.3111, 0.9586], ["O", 0.1349, 0.625, 0.7249], ["Ga", 0.85, 0.9978, 0.9454], ["Ga", 0.644, 0.1536, 0.6662], ["Ga", 0.4779, 0.9909, 0.8948], ["O", 0.0913, 0.3306, 0.7287], ["O", 0.5494, 0.6355, 0.912], ["O", 0.8022, 0.1289, 0.9629], ["O", 0.6657, 0.3279, 0.6493], ["O", 0.0606, 0.5312, 0.9609], ["O", 0.6642, 0.0278, 0.8079], ["Ga", 0.9989, 0.9373, 0.7822], ["Ga", 0.3913, 0.5703, 0.936], ["O", 0.1487, 0.3536, 0.7841], ["Ga", 0.8422, 0.1946, 0.8944], ["O", 0.0048, 0.0047, 0.6456], ["O", 0.667, 0.8286, 0.645], ["O", 0.705, 0.5284, 0.9149], ["O", 0.3115, 0.3114, 0.6898], ["Ga", 0.0345, 0.2776, 0.8175], ["O", 0.8198, 0.4391, 0.873], ["O", 0.4331, 0.1174, 0.9143], ["O", 0.695, 0.8237, 0.9571], ["O", 0.4109, 0.3337, 0.9072], ["O", 0.8753, 0.5991, 0.8182], ["O", 0.1615, 0.61, 0.8025], ["O", 0.9635, 0.7679, 0.7659], ["O", 0.6903, 0.1696, 0.7053], ["O", 0.3108, 0.1305, 0.8603], ["Ga", 0.6579, 0.1517, 0.9471], ["O", 0.1498, 0.2738, 0.844], ["O", 0.1731, 0.8605, 0.9605], ["O", 0.1548, 0.8559, 0.6484], ["O", 0.9647, 0.6854, 0.695], ["O", 0.3476, 0.1592, 0.9611], ["O", 0.3638, 0.8389, 0.6901], ["O", 0.4615, 0.1553, 0.6896], ["Al", 0.4939, 0.4539, 0.8119], ["Ga", 0.4723, 0.3165, 0.668], ["Ga", 0.0881, 0.5558, 0.687], ["Ga", 0.8324, 0.5142, 0.6717], ["Al", 0.0105, 0.8304, 0.9393], ["Ga", 0.1546, 0.1136, 0.839], ["O", 0.4252, 0.4936, 0.7375], ["O", 0.487, 0.4707, 0.6437], ["Ga", 0.7445, 0.1911, 0.8311], ["Ga", 0.1417, 0.1717, 0.6683], ["O", 0.5087, 0.6483, 0.6851], ["O", 0.147, 0.0132, 0.9121], ["Ga", 0.8761, 0.5186, 0.9075], ["O", 0.6526, 0.5062, 0.6865], ["O", 0.9064, 0.3389, 0.8125], ["O", 0.6233, 0.373, 0.7338], ["O", 0.0681, 0.0578, 0.7499], ["Al", 0.7195, 0.6895, 0.9337], ["Ga", 0.0256, 0.2015, 0.7583], ["O", 0.3746, 0.6784, 0.6433], ["Ga", 0.2635, 0.5486, 0.7843], ["O", 0.9065, 0.4124, 0.6955], ["O", 0.1564, 0.0327, 0.8036], ["Ga", 0.74, 0.4664, 0.8418]]}, "definitions": "The barrier for holes is the channel's valence edge less the insulator's, and that for electrons is the insulator's conduction edge less the channel's. By our own rule, the glass's valence edge passes over one filled level for every 20 anions, which in oxides usually puts it 0.2 to 0.7 eV under the highest, and with nitrogen can put it further. Its conduction edge passes over up to as many empty levels that are spread over fewer than ten atoms.", "run_times": ["r²SCAN and HSE06 on the channel's crystal (4 atoms): 11 s on 16 vCPUs (Intel Xeon).", "melt, quench and vibrations of the glass with PET-MAD, 6 runs (125 atoms): 2,249 to 2,821 s each on 4 vCPUs (AMD EPYC).", "r²SCAN relaxation of the glass in the DFT code, 6 runs (125 atoms): 115 to 425 s each on 16 vCPUs (AMD EPYC, Intel Xeon).", "levels of the glass in the DFT code, once with HSE06 and twice with dielectric-dependent PBE0, 6 runs (125 atoms): 427 to 849 s each on 16 vCPUs (AMD EPYC, Intel Xeon).", "melt and quench of the insulator on the channel with PET-MAD, 10 runs (302 atoms): 1,309 to 2,416 s each on 16 vCPUs (AMD EPYC, Intel Xeon).", "r²SCAN relaxation of the stack in the DFT code, 10 runs (392 atoms): 257 to 1,077 s each on 16 vCPUs (AMD EPYC, Intel Xeon)."]}